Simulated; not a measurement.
{"formula": "ScFePd6", "space_group": "Fm-3m", "property": "magnetocrystalline anisotropy and orbital moments", "method": {"name": "r²SCAN with spin–orbit coupling, by second variation with a local stand-in for r²SCAN's exchange–correlation kernel in the spins' response", "program": "dft", "known_error": "We haven't tested its orbital moments against measurements."}, "notes": ["Orbital moments are means over a site's atoms, within atomic spheres, in second variation, and positive where parallel to the atom's spin.", "The finest k-mesh has 343 points, with 76 empty bands and a smearing of 0.1 eV.", "The remaining notes are on the crystal's structure and ground state.", "r²SCAN puts the magnetic metals Cr, Fe and Co too low in energy beside many of their compounds, so one that has been made can seem unstable, most of all where that element is among its competing phases.", "r²SCAN can give a metal moments that are too large, or that the real one lacks, and can choose the wrong order."], "structure": {"cell": {"a": 7.837}, "sites": [["Sc", "4a", 0, 0, 0], ["Fe", "4b", 0.5, 0.5, 0.5], ["Pd", "24d", 0, 0.25, 0.25]], "relaxed_in": "r²SCAN", "starting_structure": "a calculated one, made by putting other elements into a structure from the Materials Project or the Crystallography Open Database and relaxing it with the learned potential PET-OMat"}, "values": {"anisotropy_constant_MJ_per_m3": null, "spin_magnetisation_T": 0.43, "orbital_moments_μB": {"spins along a": {"Sc": -0.002, "Fe": 0.049, "Pd": 0.017}}}, "ground_state": {"method": "r²SCAN", "program": "dft", "energy_above_hull_meV_per_atom": 24, "magnetic_order": "ferromagnetic"}, "notes_on_the_results": {"notes": ["Spin–orbit coupling is added to the collinear state by second variation. In r²SCAN the spin moments within atomic spheres are Sc −0.08, Fe 3.65, Pd 0.18 μB.", "The crystal and its order are cubic, so to second order in the coupling no direction is favoured. The fourth-order constant that is left isn't calculated. In a metal it is usually some hundredths of a MJ/m³, but can be much more where an atom has a large orbital moment."]}, "run_times": {"this_property": ["r²SCAN single point with force-theorem magnetic anisotropy (8 atoms, 7×7×7 k-mesh, spin-polarised): 52 s on 4 vCPUs (AMD EPYC)."]}}